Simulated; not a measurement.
{"formula": "ThOTe", "space_group": "P4/nmm", "property": "relaxed structure and ground state", "method": {"name": "BEEF-vdW", "program": "VASP 6.6.1", "in_general": "The crystal is relaxed with density functional theory in VASP, a plane-wave PAW code, using BEEF-vdW, a nonlocal van der Waals functional that was trained on molecules, solids and surfaces, with spin. DFT starts from a learned potential's guess (PET-MAD or PET-OMat) where that lies near the starting structure, and from the starting structure too where the guess goes far. A few collinear magnetic orders are tried wherever a moment survives, and the relaxation keeps the starting symmetry unless such an order lowers it. All this is at 0 K, for perfectly ordered crystals, without zero-point energy, spin–orbit coupling or a Hubbard U. VASP gives the energies, forces and stresses, and our own optimiser moves the atoms and the cell, with the stress corrected for the finite cutoff.", "caveats": ["Spin–orbit coupling, which is left out, may narrow this gap. In our tests on 257 tellurides, pooled over methods from PBE and r²SCAN to hybrids and G₀W₀, it took 0.2 eV off the gap in the median, and up to 0.6."]}, "notes": ["Thorium has no stable isotope, so this crystal is radioactive."], "structure": {"origin_choice": 2, "cell": {"a": 4.056, "c": 8.974}, "sites": [["Th", "2c", 0.25, 0.25, 0.1478], ["O", "2a", 0.75, 0.25, 0], ["Te", "2c", 0.25, 0.25, 0.6688]], "relaxed_in": "BEEF-vdW", "starting_structure": "a measured one from the Crystallography Open Database", "before_relaxation": {"space_group": "P4/nmm", "origin_choice": 2, "cell": {"a": 4.128, "c": 7.558}, "sites": [["Th", "2c", 0.25, 0.25, 0.1708], ["O", "2a", 0.75, 0.25, 0], ["Te", "2c", 0.25, 0.25, 0.6348]]}}, "values": {"volume_Å3_per_atom": 24.61, "density_g_per_cm3": 8.45, "formation_energy_eV_per_atom": -2.638, "band_gap_eV": 0.8, "least_direct_gap_eV": 0.8, "magnetic_order": "none"}, "measured": ["Measured at an unlisted temperature: a = 4.128 Å and c = 7.558 Å (Beck and Dausch, Zeitschrift für anorganische und allgemeine Chemie 571, 162, 1989; COD 1539644). The relaxed volume is 14.6% larger. In the measured cell, the relaxed fractional coordinates put every atom within 0.26 Å of its measured place."], "notes_on_the_results": {"notes": ["Relaxed ThOTe: space group P4/nmm, 6 atoms in the primitive cell, 24.61 Å³ per atom, 8.45 g/cm³", "Neighbours: Th has 4 O at 2.42 Å and 4 Te at 3.31 Å [ThO₄Te₄ square antiprism; 1 more Te at 4.30 Å]. O has 4 Th at 2.42 Å. Te has 4 Th at 3.31 Å. The shortest Th–Th distance is 3.91 Å.", "The strongest bonds, judged by their lengths, form layers, and the shortest contact between those is Te–Te at 4.17 Å.", "DFT ends in this structure both from the starting structure and from a learned potential's guess.", "Formation energy: −2.638 eV per atom, from fcc Th (space group Fm-3m), O₂ molecules and trigonal Te (space group P3_121).", "Magnetism: no moments survive from a start with parallel spins.", "Band gap (BEEF-vdW): 0.80 eV, direct, at Γ. Spin–orbit coupling, which is left out, may narrow this gap. In our tests on 257 tellurides, pooled over methods from PBE and r²SCAN to hybrids and G₀W₀, it took 0.2 eV off the gap in the median, and up to 0.6."]}, "run_times": {"this_calculation": ["VASP, BEEF-vdW single point, 5 runs (6 atoms): from 34 s (128 k-points) to 53 s (75 k-points, spin-polarised, light settings) on 16 vCPUs, summing to 3.6 min.", "The learned potential PET-OMat, finite-difference Hessian to precondition DFT's relaxation, 6 runs (6 atoms): 7 to 8 s each on 4 vCPUs (Intel Xeon), summing to 45 s.", "VASP, BEEF-vdW relaxation, 6 runs (6 atoms): from 80 s (128 k-points, 3 steps) to 4.0 min (64 k-points, 11 steps) on 16 vCPUs, summing to 14 min.", "VASP, BEEF-vdW single point with band energies (6 atoms, 128 k-points, bands at 114 k-points): 83 s on 16 vCPUs (AMD EPYC).", "Together these used 5.2 vCPU-hours."]}}